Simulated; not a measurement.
{"formula": "Y3MgNi2", "space_group": "P4/mmm", "property": "relaxed structure and formation energy", "method": {"name": "r²SCAN", "program": "dft", "known_error": "On alloys and other crystals with few anions or none in our tests, it missed measured formation enthalpies by 0.05 eV per atom and volumes by 1.5% on average. Its competing phases and elements may have used any of our builds. Put on one zero, their energies agreed within 0.13 meV per atom in nine of ten, but about one magnetic run in fifty ended in another state."}, "notes": ["A learned potential took the relaxation's first steps, and DFT finished it. No distortion of lower symmetry was looked for, except any that an order of spins or orbitals brings, so the crystal may be unstable against one.", "The hull is built from a list of measured and predicted phases of these elements, in the same method. Most of those were relaxed by a learned potential and then loosely by DFT, which in a few left the potential's cell as it was.", "In our tests the cohesive energies of 22 transition metals missed by 0.4 eV per atom on average, and a compound carries its elements' errors in proportion.", "The states at the Fermi level are averaged over about 0.1 eV.", "A label such as Y1 counts that element's sites, in the structure's order.", "The formation energy is relative to hcp Y (ferromagnetic in r²SCAN, unlike the real metal; the moments lower that metal by about 40 meV per Y atom), hcp Mg and ferromagnetic fcc Ni.", "Our list of phases has no other structure of this formula, so none was compared."], "values": {"formation_energy_eV_per_atom": -0.242, "energy_above_hull_meV_per_atom": 47, "cohesive_energy_eV_per_atom": 4.14, "band_gap_eV": 0.0, "states_at_fermi_level_per_eV_per_atom": 0.76, "unenhanced_sommerfeld_coefficient_mJ_per_K2_per_mol_of_atoms": 1.79, "density_g_per_cm3": 5.1, "volume_Å3_per_atom": 22.14, "magnetic_order": "none", "dimensions_of_bonding": 3, "is_polar": false, "nearest_neighbours_Å": {"Y–Ni": 2.88, "Mg–Mg": 3.4}, "neighbours": {"Y1": "8 Ni at 2.96 Å and 6 Y (2 at 3.30 and 4 at 3.40 Å)", "Y2": "4 Ni at 2.88 Å, 5 Y (1 at 3.30 and 4 at 3.40 Å) and 4 Mg at 3.42 Å", "Mg": "4 Mg at 3.40 Å and 8 Y at 3.42 Å [cuboctahedron]", "Ni": "8 Y (4 at 2.88 and 4 at 2.96 Å)"}, "shortest_distances_of_other_pairs_Å": {"Ni–Ni": 3.4}, "lowest_mixture_of_other_formulas": [{"formula": "YNi", "space_group": "Pnma", "share_of_atoms": 0.429, "formation_energy_eV_per_atom": -0.374, "structure_is_from": "the Materials Project"}, {"formula": "Y4Mg3Ni2", "space_group": "P2/m", "share_of_atoms": 0.429, "formation_energy_eV_per_atom": -0.241, "structure_is_from": "OQMD"}, {"formula": "Y4MgNi", "space_group": "F-43m", "share_of_atoms": 0.143, "formation_energy_eV_per_atom": -0.179, "structure_is_from": "the Materials Project"}], "energy_above_that_mixture_meV_per_atom": 47}, "structure": {"cell": {"a": 3.401, "c": 11.487}, "sites": [["Y", "1a", 0, 0, 0], ["Y", "2g", 0, 0, 0.2877], ["Mg", "1d", 0.5, 0.5, 0.5], ["Ni", "2h", 0.5, 0.5, 0.1503]], "relaxed_in": "r²SCAN", "before_relaxation": {"source": "a calculated one from the Alexandria database", "space_group": "P4/mmm", "cell": {"a": 3.419, "c": 11.454}, "sites": [["Y", "1a", 0, 0, 0], ["Y", "2g", 0, 0, 0.2919], ["Mg", "1d", 0.5, 0.5, 0.5], ["Ni", "2h", 0.5, 0.5, 0.1537]]}}, "notes_on_the_results": {"notes": ["No lower state came from starting with parallel or opposed spins. The first, coarse run had moments, which died in the relaxation."]}, "run_times": {"relaxation_and_ground_state": ["The learned potential PET-OMat, first guess at the structure, which DFT may not use (6 atoms): 8 s on 4 vCPUs (Intel Xeon).", "r²SCAN single point, 11 runs: from 7 s (6 atoms, 256 k-points, light settings) to 25 s (12 atoms, 128 k-points, spin-polarised, light settings) on 4 vCPUs (AMD EPYC), summing to 2.8 min.", "r²SCAN relaxation, 3 runs (6 atoms, 5 steps): from 9 s (600 k-points) to 14 s (288 k-points, spin-polarised) on 16 vCPUs (AMD EPYC), summing to 34 s.", "r²SCAN single point with band energies (6 atoms, 324 k-points, bands at 175 k-points): 14 s on 4 vCPUs (AMD EPYC).", "Together these used 22 vCPU-minutes."]}}